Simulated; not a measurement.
{"formula": "Ra2PuN3", "space_group": "Cmcm", "property": "refractive index and optical absorption", "method": {"name": "r²SCAN by independent particles, moved to HSE06's gap, without excitons, local fields, phonons or spin–orbit coupling", "program": "dft", "known_error": "We have no test on magnets, and in our tests on 54 other crystals with direct gaps over 1.2 eV, it missed the refractive index measured below the gap by 3% on average."}, "notes": ["In a magnet one shift for all transitions is crude, and those within an ion's own shell, which colour many such crystals, are missing. With Pu, spin–orbit coupling could lower the edge by anything from almost nothing to about 1.2 eV, and no value from this spectrum is corrected for that. If p, d or f levels of Pu form a band edge, spin–orbit coupling mixes them, which can brighten a weak or forbidden transition, though not one that parity forbids, and can shrink the spread between polarisations. r²SCAN misplaces the f levels of Pu, so the transitions from or to them are unreliable.", "Spin–orbit coupling, which is left out, splits a partly filled f shell, and may change the gap and this spectrum markedly.", "The onsets share the error of HSE06's gap. We have no test on such magnets, and in our tests on four magnetic dioxides of actinides HSE06 missed the measured gap by 0.3 eV on average.", "The remaining notes are on the crystal's structure and ground state.", "Nearly all the compounds of Ra from which the hull is built are copies of like elements' compounds, so a missing competing phase is likelier than usual.", "A partly filled 5f shell has several states in r²SCAN, and a calculation can end in one that is up to 0.1 eV per atom above the lowest, with another gap and another ranking of the magnetic orders.", "r²SCAN puts the filled 5f levels of plutonium too high and the empty ones too low, so the real gap may be much wider than r²SCAN's.", "With spin–orbit coupling a gap in r²SCAN is usually too narrow, so it needn't be nearer the real one than the gap without.", "r²SCAN can choose the wrong magnetic order, or give one to a crystal that really has none."], "caution": "Some of these results are doubtful; see the notes after them.", "values": {"refractive_index_at_long_wavelengths": 2.95, "electronic_permittivity": 8.69, "refractive_index_at_589_nm": 2.62, "refractive_index_at_589_nm_by_polarisation": {"along a": 2.97, "along b": 2.59, "along c": 2.32}, "birefringence_at_long_wavelengths": 0.04, "birefringence_at_589_nm": 0.656, "abbe_number": null, "onset_of_direct_absorption_at_1_per_μm_eV": 1.16, "onset_above_band_gap_eV": 0.27, "onset_of_direct_absorption_at_10_per_μm_eV": 1.46, "direct_absorption_at_589_nm_per_μm": 10, "efficiency_of_an_ideal_solar_cell_0.5_μm_thick_by_direct_absorption_percent": 23.8}, "structure": {"cell": {"a": 13.97, "b": 6.127, "c": 6.282}, "sites": [["Ra", "8g", 0.1504, 0.2252, 0.25], ["Pu", "4c", 0, 0.7518, 0.25], ["N", "4a", 0, 0, 0], ["N", "8g", 0.139, 0.7201, 0.25]], "relaxed_in": "r²SCAN", "starting_structure": "a guess, made by putting other elements into another crystal's structure, with its cell estimated from like compounds, by learned potentials and a fit to DFT's volumes"}, "ground_state": {"method": "r²SCAN", "program": "dft", "energy_above_hull_meV_per_atom": 0, "magnetic_order": "antiferromagnetic"}, "notes_on_the_results": {"notes": ["Every transition is moved up by 0.41 eV, which makes the least direct gap 0.89 eV, as in HSE06. That is also its band gap.", "The transition across r²SCAN's least direct gap is forbidden or nearly so: its Kane energy 2|p|²/m is under 0.01 eV. The first transition at that point whose mean Kane energy is 1 eV or more lies 2.85 eV higher.", "Some polarisation reaches 1 per μm at 1.09 eV, and at 1.29 eV all of them do, a spread of 0.19 eV. By axis, it is first reached at 1.29 eV along a, 1.16 eV along b and 1.09 eV along c.", "Up to 8 eV, the mean ε₂, smoothed by 0.1 eV, has peaks of 7.9 at 1.6 eV, 5.6 at 3.1 eV, 6.9 at 4.2 eV and 6.1 at 6.3 eV.", "Light of 589 nm lies above the direct gap, so the index there is the real part of a complex one, which we haven't tested and which can change fast with the wavelength. The mean index rises by 0.3658 from 656 to 486 nm, for an Abbe number of 4.5, which doesn't count, since the crystal absorbs at or near those wavelengths.", "Sunlight (AM1.5G) offers 52.1 mA/cm² above the band gap of 0.89 eV, of which a film 500 nm thick on a mirror, with no reflection at its front, absorbs 43.2. With only the radiative loss of a perfect absorber with that gap, a film's efficiency would be 23.8%.", "The remaining notes are on the crystal's structure and ground state.", "The ground state's moments on plutonium are the spins alone, without the orbital moments that spin–orbit coupling brings. The real moments on plutonium, and their order, may be quite different, or they may vanish.", "The ground state's band edges weren't searched for again with spin–orbit coupling, so its gap with that may be too wide."]}, "run_times": {"this_property": ["HSE06 single point with band energies, 2 runs (24 atoms, 8 k-points, bands at 3 k-points, spin-polarised): 7.3 to 13 min each on 32 vCPUs (Intel Xeon).", "PBEsol+U single point, 2 runs (24 atoms, 8 k-points, spin-polarised): 37 to 56 s each on 4 vCPUs (Intel Xeon).", "PBEsol+U search for the lowest filling of the orbitals (24 atoms, 8 k-points, spin-polarised, light settings): 6.3 min on 4 vCPUs (Intel Xeon).", "r²SCAN single point with independent-particle optics, 2 runs (24 atoms, 72 k-points, spin-polarised): 1.7 min (1 k-point for the optics, 118 empty bands) and 26 min (189 empty bands, k·p interpolation between the k-points) on 16 vCPUs.", "Together these used 19 vCPU-hours."]}}